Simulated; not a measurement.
{"formula": "LaBiO3", "space_group": "R-3", "property": "electric field gradients and quadrupole couplings", "method": {"name": "r²SCAN", "program": "dft", "known_error": "In our tests on 74 crystals, 83 quadrupole couplings of various elements lay typically 10% from the measured ones, and within 25% four times in five, though small ones can be far off."}, "notes": ["The gradients are for atoms at rest. Vzz is the tensor's principal value of largest size. A coupling is the size of eQVzz/h, for the isotope's tabulated quadrupole moment Q (Stone, IAEA, INDC(NDS)-0833, 2021, and for Bi arXiv:2503.19488). The gradients are calculated with harder PAW data than usual, which can change the gradients at elements other than Bi by about a tenth.", "Spin–orbit coupling is left out, which can move the gradients at and beside Bi. In our tests it moved some heavy elements' by next to nothing, and Bi's in Bi₂Se₃ by over half.", "The remaining notes are on the crystal's structure and ground state.", "With spin–orbit coupling a gap in r²SCAN is usually too narrow, so it needn't be nearer the real one than the gap without."], "caution": "The crystal's structure or ground state is in some doubt; see the notes after the results.", "values": {"sites": {"La": {"Vzz_1e21_V_per_m2": 8.69, "asymmetry": 0.0, "isotope": "139La", "quadrupole_coupling_size_MHz": 43.3, "highest_NQR_line_MHz": 9.27}, "Bi": {"Vzz_1e21_V_per_m2": -53.0, "asymmetry": 0.0, "Vzz_axis": "along c", "isotope": "209Bi", "quadrupole_coupling_size_MHz": 540, "highest_NQR_line_MHz": 90.1}, "O": {"Vzz_1e21_V_per_m2": 5.0, "asymmetry": 0.52, "isotope": "17O", "quadrupole_coupling_size_MHz": 3.09, "highest_NQR_line_MHz": 0.886}}}, "structure": {"cell": {"a": 6.328, "c": 14.963}, "sites": [["La", "6c", 0, 0, 0.1304], ["Bi", "6c", 0, 0, 0.3525], ["O", "18f", 0.0354, 0.2782, 0.7429]], "relaxed_in": "r²SCAN", "starting_structure": "a calculated one from the Alexandria database"}, "ground_state": {"method": "r²SCAN", "program": "dft", "energy_above_hull_meV_per_atom": 84, "magnetic_order": "none"}, "notes_on_the_results": {"notes": ["By Löwdin's projections, Bi's p orbital along the axis of Vzz holds 0.69 electrons, and the two across it 0.53 each on average. These counts move charge from anions to cations, so they compare only between sites with like neighbours, and to about 0.03 electron. In our tests an imbalance of under 0.2 electron followed the gradient poorly.", "The remaining notes are on the crystal's structure and ground state.", "Another structure of this formula, one built by analogy with a form of LaAsO₃, in space group P2_1/m, lies 5 meV per atom below the crystal.", "Without spin–orbit coupling, a wide gap in r²SCAN of an oxide of Bi is typically within about 10% of the measured edge of absorption."]}, "run_times": {"this_property": ["r²SCAN single point with electric field gradients (10 atoms, 6×6×6 k-mesh, 800 eV cutoff): 18 s on 4 vCPUs (AMD EPYC).", "r²SCAN single point (10 atoms, 6×6×6 k-mesh): 6 s on 4 vCPUs (AMD EPYC).", "Together these used 96 vCPU-seconds."]}}